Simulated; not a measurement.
{"formula": "HfFe2Al10", "space_group": "Cmcm", "property": "optical response and colour of a metal", "method": {"name": "r²SCAN", "program": "dft", "known_error": "In our tests on 21 metals, its reflectance near 633 nm missed the measured one by 4 percentage points in the median, but by 19 to 28 in copper, TiN and AuAl₂, and in an earlier test by 38 in VN."}, "notes": ["The spectrum is that of independent particles, without local fields or spin–orbit coupling. The free electrons' damping isn't calculated, but taken as 0.1 eV. The transitions between bands are smeared by 0.1 eV, and their lifetimes, which would smooth peaks and dips, are left out.", "A reflectance is a flat surface's at normal incidence, and the colour is that of its mirror reflection in daylight. They and ε are means over polarisations. The film is free-standing and has that mean ε, and the sunlight is AM1.5G. The sphere is far smaller than the wavelength, and a value for a range is a mean over photon energy.", "The lowest plasmon is taken as the first energy at which ε₁ rises through zero with an ε₂ under 2, or under 5 if that zero is sharp. The strongest peak of energy loss can lie far higher. Over 8 eV ε₁ often grazes zero, so the plasmon can be many eV wide, and another zero could have counted. Its energy hasn't been tested against measurement.", "The remaining notes are on the crystal's structure and ground state.", "r²SCAN puts the magnetic metals Cr, Fe and Co too low in energy beside many of their compounds, so one that has been made can seem unstable, most of all where that element is among its competing phases."], "values": {"unscreened_plasma_energy_of_free_electrons_eV": 1.83, "least_unscreened_plasma_energy_over_polarisations_eV": 1.74, "polarisation_of_plasmon_and_onset": "none, as they are those of the mean ε", "lowest_plasmon_eV": 17.58, "interband_onset_eV": null, "reflectance_percent": {"450 nm": 57, "550 nm": 57, "633 nm": 57, "650 nm": 57}, "permittivity_at_633_nm": {"ε1": 7.6, "ε2": 29}, "interband_ε2": {"0.5 eV": 57, "0.75 eV": 59, "1 eV": 41, "1.25 eV": 34, "1.5 eV": 35, "2 eV": 29, "3 eV": 23, "5 eV": 12}, "colour_CIELAB": {"L*": 80, "a*": 0, "b*": 0, "C*": 0}, "sunlight_absorbed_by_an_opaque_piece_percent": 41, "daylight_through_a_10_nm_film_percent": 14, "width_of_hyperbolic_range_eV": 0.0, "absorption_of_a_small_sphere_in_water_um2_per_um3": {"400 to 700 nm": 9.2, "700 to 1350 nm": 3.3}, "mean_interband_ε2_from_800_to_2500_nm": 44}, "structure": {"cell": {"a": 8.74, "b": 9.948, "c": 8.79}, "sites": [["Hf", "4c", 0, 0.1318, 0.25], ["Fe", "8d", 0.25, 0.25, 0], ["Al", "8e", 0.2262, 0, 0], ["Al", "8f", 0, 0.1488, 0.5956], ["Al", "8f", 0, 0.3715, 0.0459], ["Al", "8g", 0.1526, 0.6304, 0.25], ["Al", "8g", 0.2225, 0.3606, 0.25]], "relaxed_in": "r²SCAN", "starting_structure": "a calculated one from the Alexandria database"}, "ground_state": {"method": "r²SCAN", "program": "dft", "energy_above_hull_meV_per_atom": 38, "magnetic_order": "none"}, "notes_on_the_results": {"notes": ["The free electrons' plasma energy is 1.83 eV (1.9 along a, 1.9 along b and 1.7 along c). The mean ε₁ first rises through zero at 0.14 eV, but with an ε₂ of 181 that is too damped to count as a plasmon. The lowest zero that is sharp, or has little loss, is the plasmon at 17.58 eV.", "The mean ε₂ of the transitions between bands is already over 1 at 0.3 eV, the lowest energy that is looked at, so no onset is given. A clear window, in which it stays under 1 just above the plasmon, is looked for only where the plasmon lies under 5 eV.", "At 633 nm, depending on the polarisation, it reflects 60% along a, 53% along b and 58% along c, a contrast of 7 points.", "The absorption of a small sphere of it in water has no strong, clear peak between 0.5 and 5 eV, but rises to 36 μm² per μm³ by 5 eV. The sphere's plasmon needs ε₁ near −3.5 and a small ε₂.", "From 2.47 eV to 3.65 eV, ε₁ is negative for one polarisation and positive for another, and that is the widest of several such stretches. But to count as hyperbolic it has to be larger in size than ε₂ in both, and no such range is 0.05 eV wide. Within that stretch it comes nearest at 3.36 eV, where ε is −0.53 + 21i along a, 2.2 + 22i along b and −3.6 + 23i along c."]}, "run_times": {"this_property": ["r²SCAN single point with independent-particle optics (26 atoms, 150 k-points, 75-point k-mesh for the optics, 236 bands, k·p interpolation between the k-points): 99 s on 16 vCPUs (Intel Xeon)."]}}